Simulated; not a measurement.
{"formula": "GeSi3", "space_group": "P-4m2", "property": "a dopant's or impurity's charge states, levels and formation energy", "of": {"defect": "Ca on Ge's site"}, "series": ["Guests on Ge's site in GeSi3 (P-4m2)", "Ca on Ge's site in different crystals"], "results": {"r²SCAN": {"method": {"name": "r²SCAN supercell at one k-point, searched from several starting structures in PBEsol, corrected for its size, and set against HSE06's band edges, with the energies of the states that are stable or nearly so from a larger supercell of 96 atoms at four k-points", "program": "VASP 6.6.1 for the supercells and the alignment of the band edges, and our DFT code for the host's permittivities, gap in HSE06 and competing phases, with our own scripts for the search, the relaxations and the size correction", "known_error": "As it's run here, against 16 measured levels of s and p elements on a site (12 in Si or Ge), this method was 0.09 eV off on average, or 7% of the gap (34% at worst), where guessing mid-gap is 31% off. That passed our mark. It gave no value for 2 more. For impurities of all sorts it missed our pass mark in Ge, since it lacked over a fifth of the levels and it often mistook the change from one guest to another: 29 levels were 24% of the gap off on average, and mostly too high. The tests of the method as it's run here weren't blind: the calculation, and our rules for which values count, were refined after results on those cases had been seen, though nothing was fitted to them. Formation energies were checked only for 8 interstitial 3d metals in Si, and were 0.43 eV (16%) from measured ones on average, and mostly too low.", "formation_energies": "They are VASP's, all lowered by 0.02 eV, which is our DFT code's difference from it on single points at a charge of −1, each with its own elements. That is because VASP's PAW files here are lighter."}, "values": {"host_band_gap_in_HSE06_eV": 0.92, "stable_charges": null, "transition_levels": [{"charges": "+1/0", "above_valence_band_eV": null, "below_conduction_band_eV": null}, {"charges": "0/-1", "above_valence_band_eV": null, "below_conduction_band_eV": null}, {"charges": "-1/-2", "above_valence_band_eV": 0.83, "below_conduction_band_eV": 0.09}], "formation_energy_with_fermi_level_at_valence_band_top_eV": {"+1": 4.4, "0": null, "-1": 5.08, "-2": 5.91}, "formation_energy_with_fermi_level_in_mid_gap_eV": null, "growth_for_these_energies": {"favours_the_defect": "most", "chemical_potentials_from_elements_at_0_K_eV": {"Ca": -1.65, "Ge": 0.0}, "in_equilibrium_with": ["the phases into which the crystal would decompose, in its place", "elemental Ge", "solid CaGe₂ from the Materials Project"]}, "unpaired_electrons": {"+1": 1, "0": 0, "-1": 1, "-2": 0}}, "bader_charges": {"method": "Bader's partition of r²SCAN's density in our DFT code, on VASP's structures and spins, in units of e. They are usually much smaller than formal charges.", "doubt": "For this defect, or for many in silicon, our DFT code warned of the partition, or left some electrons in basins without a nucleus. So all these charges may be far off.", "by_the_cell's_charge": {"+1": {"guest": 1.38, "atom_that_it_replaces": -0.37, "nearest_neighbours": [{"element": "Ge", "count": 2, "mean_charge": -0.48, "in_the_perfect_crystal": -0.37}, {"element": "Si", "count": 6, "mean_charge": -0.19, "in_the_perfect_crystal": 0.12}]}, "−1": {"guest": 1.36, "atom_that_it_replaces": -0.37, "nearest_neighbours": [{"element": "Ge", "count": 1, "mean_charge": -0.58, "in_the_perfect_crystal": -0.37}, {"element": "Si", "count": 6, "in_the_perfect_crystal": 0.12}]}, "−2": {"guest": 1.35, "atom_that_it_replaces": -0.37, "nearest_neighbours": [{"element": "Ge", "count": 1, "mean_charge": -0.6, "in_the_perfect_crystal": -0.37}, {"element": "Si", "count": 6, "mean_charge": -0.12, "in_the_perfect_crystal": 0.12}]}}}, "second_code": {"method": "Our DFT code repeated the stable states in r²SCAN as single points on VASP's structures and spins, with its own PAW files and its own energies of the elements. It then searched each for a lower electronic state, with the spin free and the atoms held. The structures, the band edges, any change in a larger supercell and any hydrogen-like estimate are taken from the first calculation, so those aren't checked.", "levels_above_valence_band": {"(−1/−2)": {"VASP_eV": 0.83, "dft_eV": 0.82, "difference_as_percent_of_the_gap": -1.3}}, "search_by_charge": {"+1": "It found no state more than 0.05 eV lower.", "−1": "It found no state more than 0.05 eV lower.", "−2": "It found no state more than 0.05 eV lower."}}}, "HSE06": {"method": {"name": "HSE06 supercell at one k-point, with the atoms relaxed from where r²SCAN left them after a search in PBEsol, and corrected for its size, with r²SCAN's changes of energy in a larger supercell of 96 atoms at four k-points", "program": "Our DFT code, after the semilocal runs in VASP 6.6.1, with our own scripts for the search, the relaxations and the size correction", "known_error": "As it's run here, against 18 measured levels of s and p elements on a site (13 in Si or Ge), this method was 0.08 eV off on average, or 9% of the gap (36% at worst), and mostly too high, where guessing mid-gap is 32% off. That passed our mark. For impurities of all sorts it missed our pass mark in Ge, since it lacked over a fifth of the levels and it often mistook the change from one guest to another: 30 levels were 24% of the gap off on average, and mostly too high. The tests of the method as it's run here weren't blind: the calculation, and our rules for which values count, were refined after results on those cases had been seen, though nothing was fitted to them."}, "values": {"host_band_gap_eV": 0.91, "stable_charges": null, "transition_levels": [{"charges": "+1/0", "above_valence_band_eV": null, "below_conduction_band_eV": null}, {"charges": "0/-1", "above_valence_band_eV": null, "below_conduction_band_eV": null}, {"charges": "-1/-2", "above_valence_band_eV": 0.77, "below_conduction_band_eV": 0.14}]}}, "DD-RSH-CAM": {"method": {"name": "DD-RSH-CAM supercell at one k-point, with the atoms relaxed from where r²SCAN left them after a search in PBEsol, and corrected for its size, with r²SCAN's changes of energy in a larger supercell of 96 atoms at four k-points", "program": "Our DFT code, after the semilocal runs in VASP 6.6.1, with our own scripts for the search, the relaxations and the size correction", "known_error": "As it's run here, against 16 measured levels of s and p elements on a site (13 in Si or Ge), this method was 0.10 eV off on average, or 10% of the gap (42% at worst), and mostly too high, where guessing mid-gap is 31% off. That passed our mark. It gave no value for 2 more. For impurities of all sorts it missed our pass mark in Ge, since it lacked over a fifth of the levels and it often mistook the change from one guest to another: 30 levels were 23% of the gap off on average, and mostly too high. The tests of the method as it's run here weren't blind: the calculation, and our rules for which values count, were refined after results on those cases had been seen, though nothing was fitted to them."}, "values": {"host_band_gap_eV": 0.86, "stable_charges": null, "transition_levels": [{"charges": "+1/0", "above_valence_band_eV": null, "below_conduction_band_eV": null}, {"charges": "0/-1", "above_valence_band_eV": null, "below_conduction_band_eV": null}, {"charges": "-1/-2", "above_valence_band_eV": 0.74, "below_conduction_band_eV": 0.12}]}}}, "explaining_quantities": {"about": "These are for the first supercell, and the charges that came out stable, except those whose energy is only an estimate. Each functional relaxes from the last one's structure, and stops once it's predicted to gain under 8 meV more (16 in r²SCAN, after its first step), so distances may be a few hundredths of an Å off its own minimum, or still the last one's. One k-point can split bonds that should be equal, by as much as 6% for a soft centre in a narrow gap, and so a splitting of that size doesn't show a real distortion. A guest's move off its site may be false too. Orbitals are Kohn–Sham ones at the supercell's one k-point, which misses the band edges, and count from that functional's own valence-band top with no correction for the cell's charge, so they aren't transition levels. The nearest atoms needn't all be bonded.", "host_band_edges_on_r²SCAN's_structure_with_the_mean_potentials_aligned": {"r²SCAN": {"valence_band_top_eV": 0.0, "conduction_band_bottom_eV": 0.57}, "HSE06": {"conduction_band_bottom_eV": 0.69}}, "host_static_permittivity_in_r²SCAN_principal_values": [12.4, 12.4, 12.4], "r²SCAN": {"moments_and_shares": "within VASP's atomic spheres", "nearest_atoms_of_the_replaced_atom_Å": {"Si": [2.39, 2.39, 2.4, 2.4]}, "by_charge": {"+1": {"is_settled": false, "nearest_atoms_Å": {"Si": [2.84, 2.84, 2.96, 3.04, 3.28, 3.39], "Ge": [3.19, 3.41]}, "guest_off_its_site_Å": 1.05, "largest_move_of_a_host_atom_Å": 1.06, "the_cell's_moment_μB": 1, "moment_on_the_guest_μB": 0.03, "highest_filled_orbital": {"percent_on_the_guest": 6}, "lowest_empty_orbital": {"eV": 0.28, "percent_on_the_guest": 8}}, "-1": {"is_settled": false, "nearest_atoms_Å": {"Si": [2.84, 2.85, 2.91, 2.91, 3.17, 3.3], "Ge": [3.13]}, "guest_off_its_site_Å": 1.01, "largest_move_of_a_host_atom_Å": 1.45, "the_cell's_moment_μB": 1, "moment_on_the_guest_μB": 0.04, "highest_filled_orbital": {"eV": 0.05, "percent_on_the_guest": 9}, "lowest_empty_orbital": {"eV": 0.42, "percent_on_the_guest": 9}}, "-2": {"is_settled": false, "nearest_atoms_Å": {"Si": [2.83, 2.85, 2.85, 2.86, 3.2, 3.23], "Ge": [3.12]}, "guest_off_its_site_Å": 1.02, "largest_move_of_a_host_atom_Å": 1.48, "the_cell's_moment_μB": 0, "highest_filled_orbital": {"eV": 0.19, "percent_on_the_guest": 9}, "lowest_empty_orbital": {"eV": 1.17, "percent_on_the_guest": 4}}}}, "HSE06": {"moments_and_shares": "Hirshfeld's and Voronoi's, in our DFT code", "nearest_atoms_of_the_replaced_atom_Å": {"Si": [2.39, 2.39, 2.4, 2.4]}, "by_charge": {"+1": {"is_settled": false, "nearest_atoms_Å": {"Si": [2.83, 2.84, 2.91, 3.04, 3.3, 3.42], "Ge": [3.21, 3.42]}, "guest_off_its_site_Å": 1.02, "largest_move_of_a_host_atom_Å": 1.04, "the_cell's_moment_μB": 1, "moment_on_the_guest_μB": 0.07, "highest_filled_orbital": {"eV": -0.16, "percent_on_the_guest": 7}, "lowest_empty_orbital": {"eV": 0.59, "percent_on_the_guest": 7}}, "0": {"is_settled": false, "nearest_atoms_Å": {"Si": [2.84, 2.84, 2.9, 3.02, 3.14, 3.55], "Ge": [3.13, 3.53]}, "guest_off_its_site_Å": 1.06, "largest_move_of_a_host_atom_Å": 1.37, "the_cell's_moment_μB": 0, "highest_filled_orbital": {"eV": -0.02, "percent_on_the_guest": 3}, "lowest_empty_orbital": {"eV": 0.69, "percent_on_the_guest": 7}}, "-1": {"is_settled": false, "nearest_atoms_Å": {"Si": [2.83, 2.85, 2.89, 2.92, 3.17, 3.32], "Ge": [3.14]}, "guest_off_its_site_Å": 1.01, "largest_move_of_a_host_atom_Å": 1.45, "the_cell's_moment_μB": 1, "moment_on_the_guest_μB": 0.1, "highest_filled_orbital": {"eV": 0.05, "percent_on_the_guest": 6}, "lowest_empty_orbital": {"eV": 0.78, "percent_on_the_guest": 7}}, "-2": {"is_settled": false, "nearest_atoms_Å": {"Si": [2.81, 2.81, 2.83, 2.86, 3.22, 3.24], "Ge": [3.13]}, "guest_off_its_site_Å": 1.0, "largest_move_of_a_host_atom_Å": 1.46, "the_cell's_moment_μB": 0, "highest_filled_orbital": {"eV": 0.14, "percent_on_the_guest": 6}, "lowest_empty_orbital": {"eV": 1.53, "percent_on_the_guest": 3}}}}, "DD-RSH-CAM": {"moments_and_shares": "Hirshfeld's and Voronoi's, in our DFT code", "nearest_atoms_of_the_replaced_atom_Å": {"Si": [2.39, 2.39, 2.4, 2.4]}, "by_charge": {"+1": {"is_settled": false, "nearest_atoms_Å": {"Si": [2.84, 2.84, 2.9, 3.02, 3.29, 3.41], "Ge": [3.2, 3.41]}, "guest_off_its_site_Å": 1.03, "largest_move_of_a_host_atom_Å": 1.05, "the_cell's_moment_μB": 1, "moment_on_the_guest_μB": 0.07, "highest_filled_orbital": {"percent_on_the_guest": 5}, "lowest_empty_orbital": {"eV": 0.54, "percent_on_the_guest": 6}}, "0": {"is_settled": false, "nearest_atoms_Å": {"Si": [2.84, 2.85, 2.89, 3.02, 3.13], "Ge": [3.12, 3.52]}, "guest_off_its_site_Å": 1.07, "largest_move_of_a_host_atom_Å": 1.37, "the_cell's_moment_μB": 0, "highest_filled_orbital": {"eV": -0.07, "percent_on_the_guest": 3}, "lowest_empty_orbital": {"eV": 0.71, "percent_on_the_guest": 7}}, "-1": {"is_settled": false, "nearest_atoms_Å": {"Si": [2.83, 2.85, 2.89, 2.91, 3.16, 3.3], "Ge": [3.13]}, "guest_off_its_site_Å": 1.03, "largest_move_of_a_host_atom_Å": 1.46, "the_cell's_moment_μB": 1, "moment_on_the_guest_μB": 0.09, "highest_filled_orbital": {"eV": 0.02, "percent_on_the_guest": 7}, "lowest_empty_orbital": {"eV": 0.72, "percent_on_the_guest": 7}}, "-2": {"is_settled": false, "nearest_atoms_Å": {"Si": [2.81, 2.81, 2.83, 2.85, 3.2, 3.22], "Ge": [3.12]}, "guest_off_its_site_Å": 1.02, "largest_move_of_a_host_atom_Å": 1.47, "the_cell's_moment_μB": 0, "highest_filled_orbital": {"eV": 0.12, "percent_on_the_guest": 6}, "lowest_empty_orbital": {"eV": 1.45, "percent_on_the_guest": 3}}}}}, "structure": {"host": {"relaxed_in": "r²SCAN", "relaxed_by": "our DFT code", "cell": {"a": 3.886, "c": 5.493}, "sites": [["Ge", "1a", 0, 0, 0], ["Si", "1c", 0.5, 0.5, 0.5], ["Si", "2g", 0, 0.5, 0.2549]], "starting_structure": "an ordered model of a disordered alloy, made by putting other elements into a structure from the Materials Project or the Crystallography Open Database and relaxing it with the learned potential PET-OMat"}, "defect_in_r²SCAN": {"supercell_vectors_Å": [[-3.886, -7.771, -5.493], [3.886, -7.771, 5.493], [-7.771, 3.886, 5.493]], "the_16_nearest_atoms_from_the_guest_by_charge_Å": {"+1, not settled": [["Si", -0.91, -1.85, 1.95], ["Si", 1.93, 0.69, -1.98], ["Si", -2.6, 0.62, -1.26], ["Si", -0.85, 2.51, 1.5], ["Ge", 3.12, 0.64, 0.11], ["Si", 1.12, -1.37, -2.76], ["Si", 1.14, -1.33, 2.9], ["Ge", -0.85, -3.3, 0.07], ["Si", 3.03, -1.33, 1.49], ["Si", 1.12, -3.24, -1.31], ["Si", 1.09, 2.58, 2.83], ["Si", 1.09, 2.7, -2.74], ["Si", -2.79, -1.31, -2.64], ["Si", 3.03, 2.61, 1.48], ["Si", -0.88, -1.34, -4.01], ["Si", -2.92, -1.33, 2.93]], "-1, not settled": [["Si", -0.16, -2.68, 0.92], ["Si", -0.17, 2.25, 1.74], ["Si", 1.81, -0.88, -2.1], ["Si", -1.96, -0.85, -1.98], ["Ge", -0.16, 3.08, -0.55], ["Si", 1.84, 1.14, 2.32], ["Si", -2.17, 1.06, 2.26], ["Ge", 3.65, -0.84, -0.52], ["Si", 1.77, 1.1, -3.35], ["Si", 3.69, 1.11, 0.86], ["Si", 1.77, 3.02, -1.97], ["Si", 1.74, -2.83, 2.27], ["Si", -2.14, 1.08, -3.3], ["Si", 1.79, -0.86, 3.57], ["Ge", -3.96, -0.87, -0.6], ["Si", -2.11, 3.0, -1.92]], "-2, not settled": [["Si", 1.84, -0.91, -1.95], ["Si", -0.06, -2.7, 0.91], ["Si", -1.91, -0.91, -1.92], ["Si", -0.06, 2.27, 1.75], ["Ge", -0.05, 3.06, -0.57], ["Si", 1.94, 1.09, 2.29], ["Si", -2.05, 1.04, 2.27], ["Ge", 3.8, -0.87, -0.54], ["Si", 1.91, 1.02, -3.3], ["Si", -2.03, 1.02, -3.27], ["Si", 1.89, 2.98, -1.97], ["Ge", -3.91, -0.89, -0.58], ["Si", 3.81, 1.07, 0.86], ["Si", -2.01, 2.97, -1.94], ["Si", 1.85, -2.86, 2.26], ["Si", 1.89, -0.89, 3.57]]}}}, "notes": {"on all the methods": ["Charges from +2 to −2 were calculated, in a supercell of 48 atoms whose images lie 10.3 Å apart. There, at one mean-value k-point, away from Γ, VASP relaxed 72 defect structures with PBEsol, and then, with r²SCAN, the best at each charge that the defect held. A relaxation stops, often at its first step in the second functional, once it is predicted to gain under 4 meV more in the first or 8 meV in the second (16 after its first step), and that gain is counted. One that runs out of steps may have up to 50 meV left. The size correction (after Kumagai and Oba) uses a static permittivity of 12.4. Of the structures in PBEsol, 48 began from random distortions, at charges of +1, 0, −1 and −2. Where PBEsol left other forms near the best there, the lowest few were relaxed in r²SCAN too. Last, five in PBEsol began from the best structure of a nearby charge. That stage found no clearly lower state that is counted. Since the first supercell's size can decide between close structures, two more of them, at charges of +1 and −1, were relaxed in r²SCAN in a larger one too. No clearly lower state came of that.", "That near the conduction-band bottom, and at so high a charge, (−1/−2) may not lie in the gap at all, given the error of the correction for the cell's size.", "Only the nearest neighbours are listed, so longer bonds may be left out.", "Every value leaves out spin–orbit coupling, which in r²SCAN narrows the host's gap by 0.04 eV (7%).", "The host was relaxed with its symmetry kept. On a coarser k-mesh that both codes took, VASP's gap with the supercell's PAW files differs from our DFT code's in HSE06 by +0.010 eV (+1.1%), and in DD-RSH-CAM by +0.031 eV (+3.5%).", "DD-RSH-CAM's share of exact exchange comes from the electronic permittivity in r²SCAN, and wasn't made self-consistent. Fitted to the screening in the random-phase approximation on r²SCAN's bands, its inverse range is 1.23 Å⁻¹.", "The search can still miss a lower structure. In 91 settled defects of a random sample, twelve further random starting structures at each charge that they held lowered the least energy at some Fermi level by over 0.1 eV in 11, in r²SCAN's first supercell. The median of those falls was 0.4 eV (17% of the gap), and the largest 1.9 eV. Counting unstable charges too, 27 of 424 states fell by over 0.1 eV. This record's values include no such further random structures.", "To scale any error here, 0.1 eV is 11% of this crystal's gap in HSE06. The tests and other runs of ours that the methods' notes cite mostly used earlier builds of the programs."], "on r²SCAN": ["Aligned by the mean electrostatic potential, HSE06's valence-band top lies 0.23 eV below r²SCAN's, and its conduction-band bottom 0.12 eV above r²SCAN's, whose gap is 0.57 eV with the supercell's settings. Unless it is said below, a deep level stays put while those edges move, so its depth changes by that edge's shift.", "With r²SCAN, VASP also relaxed the states that are stable or nearly so in a larger supercell, of 96 atoms whose images lie 13.5 Å apart, and corrected them likewise. That changed their energies by +0.15 eV at +1, +0.17 eV at 0, +0.22 eV at −1 and +0.17 eV at −2. In that cell they and the perfect crystal were last relaxed with four k-points in place of one, which by itself changed their energies by up to 0.05 eV, except that a state with a trapped or a widely spread carrier kept one, and takes that change from a state without it. The results include those changes, while the structures and the relaxation that follows a capture are the first cell's. Any other charge takes the change of the nearest one that was repeated. Counting from the valence-band top, the first cell alone gave (+1/−1) at 0.31 eV; (−1/−2) at 0.88 eV. Not all of that is settled. A still larger cell might move the formation energy by up to as much again, either way.", "At a charge of +1 the hole has a wide orbital made of the band's own states, so that hole's energy is counted from the valence-band top, and moves with it from r²SCAN to HSE06. It isn't clear whether one of its orbitals shifts with a band edge from r²SCAN to HSE06, which leaves its formation energy unsettled.", "At a charge of −2, it has 6 Si at 2.83 to 3.23 Å and 1 Ge at 3.12 Å, where Ge had 4 Si at 2.39 Å, and lies 1.0 Å off the site, and one Si atom has moved 1.5 Å away from the defect's site. At a charge of −1, with one unpaired electron and 36% of the atoms' spin on one Si, it has 6 Si at 2.84 to 3.30 Å and 1 Ge at 3.13 Å, where Ge had 4 Si at 2.39 Å, and lies 1.0 Å off the site, and one Si atom has moved 1.5 Å away from the defect's site. At a charge of +1, with one unpaired electron and 52% of the atoms' spin on three Si, it has 6 Si at 2.84 to 3.39 Å and 2 Ge at 3.19 to 3.41 Å, where Ge had 4 Si at 2.39 Å, and lies 1.0 Å off the site, and one Si atom has moved 1.1 Å away from the defect's site.", "These energies put the crystal 8 meV per atom above its competing phases of other formulas, which is within the functional's error, so it is taken as level with them, which narrows the chemical potentials' range or fixes them.", "The following capture's numbers are only for information, and aren't settled, since the energy of one of its two charges isn't. At a charge of 0 the defect can capture a hole from the valence-band top, which frees 0.51 eV. The atoms then move, by 4.0 amu^½ Å in mass-weighted distance, and give 0.15 eV to phonons, so the emission peaks at 0.36 eV. By the forces that set off that motion, the phonons' mean energy is 24 meV, and so the Huang–Rhys factor is 6.3. That makes the band 0.14 eV wide at half its height in the cold, and 0.21 eV at 300 K. The two states' parabolas cross 0.22 eV up, which is the classical barrier to capture without light. Any error in HSE06's gap passes into these energies. This capture is at the level (+1/0), 0.51 eV above the valence-band top and 0.41 eV below the conduction-band bottom. That isn't among the levels above, since the state at a charge of 0 misses being stable by 0.17 eV where it comes nearest. In that state, it has 5 Si at 2.85 to 3.13 Å and 1 Ge at 3.11 Å, where Ge had 4 Si at 2.39 Å, and lies 1.1 Å off the site, and one Si atom has moved 1.4 Å away from the defect's site.", "The closed shell at a charge of 0 came out unstable beside a stable open one, from whose structure it may not have been started. So a lower form or spin of it may have been missed, and its energy and levels aren't settled. That charge may be the lowest in mid-gap, so the energy there isn't settled.", "These numbers aren't settled, and are only for information. The charges that came out stable are +1, −1 and −2. With the Fermi level at the valence-band top, the formation energy came out at 5.26 eV at a charge of +2 and 4.91 eV at 0. Counted from the valence-band top, the runs put the level (+1/−1) at 0.34 eV. In mid-gap the formation energy came out at 4.62 eV.", "The supercell's shape and volume were held, and the strain around this Ca reaches its images, so the formation energies may be too high or too low.", "The level (−1/−2) lies inside r²SCAN's own conduction band, and would leave the gap if it moved with that edge to HSE06's.", "The chemical potentials rest on energies at 0 K in r²SCAN, by our DFT code, of the elements, the host and any competing phases, each relaxed within its symmetry and searched for lower magnetic states in small cells. Those phases were picked from lists of known and predicted crystals by earlier calculations and learned potentials' estimates, so one may have been missed. Unmeasured cells that seem to be only the host with a little of the guest weren't counted."], "on HSE06": ["Our DFT code then relaxed the perfect cell and six of the defect's structures in HSE06, on the same lattice. The perfect cell's atoms hardly moved. The valence-band top and the gap of 0.91 eV are HSE06's by our DFT code for the crystal's own cell, whose atoms were relaxed likewise, but on a k-mesh and with its symmetry kept. That narrowed the gap by 0.01 eV.", "The study in r²SCAN has these doubts. The closed shell at a charge of 0 came out unstable beside a stable open one, from whose structure it may not have been started. So a lower form or spin of it may have been missed, and its energy and levels aren't settled. That charge may be the lowest in mid-gap, so the energy there isn't settled. The hybrid started only from its structures, so a level beside a charge of 0 isn't settled here either.", "A carrier that is widely spread in r²SCAN isn't shown to be localised in the hybrid. In so small a cell such a hole's exchange with itself and the size correction tend to make its level too deep, and it may really be shallow. The levels beside a charge of +1 aren't settled.", "At each structure's end our DFT code searched for a lower electronic state, with the net spin free. The atoms were held in that search, so it can miss a state that is lower only once they have moved. At a charge of +2 the state that counts is that search's, with opposed moments and no net spin, and lies 0.04 eV below the state with no net spin from which the search began, which is part of its gain on relaxing.", "With r²SCAN, VASP also relaxed the states that are stable or nearly so in a larger supercell, of 96 atoms whose images lie 13.5 Å apart, and corrected them likewise. That changed their energies by +0.15 eV at +1, +0.17 eV at 0, +0.22 eV at −1 and +0.17 eV at −2. In that cell they and the perfect crystal were last relaxed with four k-points in place of one, which by itself changed their energies by up to 0.05 eV, except that a state with a trapped or a widely spread carrier kept one, and takes that change from a state without it. HSE06 wasn't run in that cell, and its energies at those charges are given the same changes. Any other charge takes the change of the nearest one that was repeated.", "As the Fermi level rises through the gap, the defect's charge seems to go from +1 to 0, then −1, then −2. (+1/0) isn't settled, and came out 0.21 eV above the valence-band top and 0.70 eV below the conduction-band bottom. (0/−1) isn't settled, and came out 0.52 eV above the valence-band top and 0.39 eV below the conduction-band bottom. (−1/−2) lies 0.77 eV above the valence-band top and 0.14 eV below the conduction-band bottom.", "Counting from the valence-band top, the study from r²SCAN's energies, in HSE06's gap of 0.92 eV on r²SCAN's structure, has (+1/−1) at 0.34 eV; (−1/−2) at 0.83 eV. Not all of that study's levels are settled.", "At a charge of −2, it has 6 Si at 2.81 to 3.24 Å and 1 Ge at 3.13 Å, where Ge had 4 Si at 2.39 Å, and lies 1.0 Å off the site, and one Si atom has moved 1.5 Å away from the defect's site. At a charge of −1, with one unpaired electron and 36% of the atoms' spin on one Si, it has 6 Si at 2.83 to 3.32 Å and 1 Ge at 3.14 Å, where Ge had 4 Si at 2.39 Å, and lies 1.0 Å off the site, and one Si atom has moved 1.4 Å away from the defect's site. At a charge of 0, it has 5 Si at 2.84 to 3.14 Å and 1 Ge at 3.13 Å, where Ge had 4 Si at 2.39 Å, and lies 1.1 Å off the site, and one Si atom has moved 1.4 Å away from the defect's site. At a charge of +1, with one unpaired electron and 47% of the atoms' spin on three Si, it has 6 Si at 2.83 to 3.42 Å and 2 Ge at 3.21 to 3.42 Å, where Ge had 4 Si at 2.39 Å, and lies 1.0 Å off the site, and one Si atom has moved 1.0 Å away from the defect's site.", "The defect's own relaxation in HSE06 gained 0.06 eV at +2, 0.02 eV at +1, 0.02 eV at 0, 0.02 eV at −1 and 0.02 eV at −2.", "The following capture's numbers are only for information, and aren't settled, since its level isn't. At a charge of −1 the defect can capture a hole from the valence-band top, which frees 0.52 eV. The atoms then move, by 3.5 amu^½ Å in mass-weighted distance, and give 0.22 eV to phonons, so the emission peaks at 0.30 eV. By the forces that set off that motion, the phonons' mean energy is 22 meV, and so the Huang–Rhys factor is 10. That makes the band 0.16 eV wide at half its height in the cold, and 0.26 eV at 300 K. The two states' parabolas cross 0.10 eV up, which is the classical barrier to capture without light. Any error in HSE06's gap passes into these energies. The two charges' structures weren't found in matching places and orientations, and copies that are alike in the crystal can differ in energy in this supercell at its one k-point. So the final state was relaxed again from its copy nearest the initial structure, and ended 0.05 eV higher. The forces lead towards that copy, so the relaxation and distance above are to it."], "on DD-RSH-CAM": ["Our DFT code then relaxed the perfect cell and six of the defect's structures in DD-RSH-CAM, on the same lattice. The perfect cell's atoms hardly moved. The valence-band top and the gap of 0.86 eV are DD-RSH-CAM's by our DFT code for the crystal's own cell, whose atoms were relaxed likewise, but on a k-mesh and with its symmetry kept. That narrowed the gap by 0.03 eV. DD-RSH-CAM's share of exact exchange falls from 100% at short range to 8% at long range, which is the inverse of the crystal's electronic permittivity, and is half way between at 0.4 Å.", "The study in r²SCAN has these doubts. The closed shell at a charge of 0 came out unstable beside a stable open one, from whose structure it may not have been started. So a lower form or spin of it may have been missed, and its energy and levels aren't settled. That charge may be the lowest in mid-gap, so the energy there isn't settled. The hybrid started only from its structures, so a level beside a charge of 0 isn't settled here either.", "A carrier is widely spread in the hybrid. In so small a cell such a hole's exchange with itself and the size correction tend to make its level too deep, and it may really be shallow. The levels beside a charge of +1 aren't settled.", "At each structure's end our DFT code searched for a lower electronic state, with the net spin free. The atoms were held in that search, so it can miss a state that is lower only once they have moved. For the states that count it found none more than 0.03 eV lower.", "With r²SCAN, VASP also relaxed the states that are stable or nearly so in a larger supercell, of 96 atoms whose images lie 13.5 Å apart, and corrected them likewise. That changed their energies by +0.15 eV at +1, +0.17 eV at 0, +0.22 eV at −1 and +0.17 eV at −2. In that cell they and the perfect crystal were last relaxed with four k-points in place of one, which by itself changed their energies by up to 0.05 eV, except that a state with a trapped or a widely spread carrier kept one, and takes that change from a state without it. DD-RSH-CAM wasn't run in that cell, and its energies at those charges are given the same changes. Any other charge takes the change of the nearest one that was repeated.", "As the Fermi level rises through the gap, the defect's charge seems to go from +1 to 0, then −1, then −2. (+1/0) isn't settled, and came out 0.14 eV above the valence-band top and 0.73 eV below the conduction-band bottom. (0/−1) isn't settled, and came out 0.55 eV above the valence-band top and 0.31 eV below the conduction-band bottom. (−1/−2) lies 0.74 eV above the valence-band top and 0.12 eV below the conduction-band bottom.", "Counting from the valence-band top, the study from r²SCAN's energies, in HSE06's gap of 0.9 eV, has (+1/−1) at 0.34 eV; (−1/−2) at 0.83 eV. That puts (+1/−1) 0.58 eV and (−1/−2) 0.09 eV below HSE06's conduction-band bottom. Not all of that study's levels are settled.", "At a charge of −2, it has 6 Si at 2.81 to 3.22 Å and 1 Ge at 3.12 Å, where Ge had 4 Si at 2.39 Å, and lies 1.0 Å off the site, and one Si atom has moved 1.5 Å away from the defect's site. At a charge of −1, with one unpaired electron and 33% of the atoms' spin on one Si, it has 6 Si at 2.83 to 3.30 Å and 1 Ge at 3.13 Å, where Ge had 4 Si at 2.39 Å, and lies 1.0 Å off the site, and one Si atom has moved 1.5 Å away from the defect's site. At a charge of 0, it has 5 Si at 2.84 to 3.13 Å and 1 Ge at 3.12 Å, where Ge had 4 Si at 2.39 Å, and lies 1.1 Å off the site, and one Si atom has moved 1.4 Å away from the defect's site. At a charge of +1, with one unpaired electron and 42% of the atoms' spin on three Si, it has 6 Si at 2.84 to 3.41 Å and 2 Ge at 3.20 to 3.41 Å, where Ge had 4 Si at 2.39 Å, and lies 1.0 Å off the site, and one Si atom has moved 1.1 Å away from the defect's site.", "The defect's own relaxation in DD-RSH-CAM gained 0.01 eV at +2, 0.01 eV at +1, 0.02 eV at 0, 0.01 eV at −1 and 0.01 eV at −2. At a charge of +1 a carrier has a wide orbital, which in so small a cell gains up to 0.16 eV too much by exchange with itself, so it may be bound that much less.", "The following capture's numbers are only for information, and aren't settled, since its level isn't. At a charge of −1 the defect can capture a hole from the valence-band top, which frees 0.55 eV. The atoms then move, by 3.2 amu^½ Å in mass-weighted distance, and give 0.18 eV to phonons, so the emission peaks at 0.38 eV. By the forces that set off that motion, the phonons' mean energy is 23 meV, and so the Huang–Rhys factor is 7.7. That makes the band 0.15 eV wide at half its height in the cold, and 0.23 eV at 300 K. The two states' parabolas cross 0.20 eV up, which is the classical barrier to capture without light. Any error in DD-RSH-CAM's gap passes into these energies. The two charges' structures weren't found in matching places and orientations, and copies that are alike in the crystal can differ in energy in this supercell at its one k-point. So the final state was relaxed again from its copy nearest the initial structure, and ended 0.11 eV higher. The forces lead towards that copy, so the relaxation and distance above are to it."]}, "run_times": ["HSE06 single point, with a search for lower states, in our DFT code, 2 runs (48 atoms): 65 to 117 s each on 8 vCPUs (AMD EPYC).", "HSE06 relaxation, with a search for lower states, in our DFT code, 8 runs (48 atoms): 29 to 1,370 s each on 8 vCPUs (AMD EPYC, Intel Xeon).", "HSE06 band edges of the host in our DFT code (4 atoms): 4 s on 16 vCPUs (AMD EPYC).", "HSE06 relaxation of the host's own cell in our DFT code (4 atoms): 11 s on 8 vCPUs (Intel Xeon).", "HSE06 band edges of the host in our DFT code (4 atoms): 14 s on 8 vCPUs (Intel Xeon).", "DD-RSH-CAM single point, with a search for lower states, in our DFT code, 2 runs (48 atoms): 68 to 175 s each on 8 vCPUs (AMD EPYC).", "DD-RSH-CAM relaxation, with a search for lower states, in our DFT code, 8 runs (48 atoms): 33 to 721 s each on 8 vCPUs (AMD EPYC, Intel Xeon).", "DD-RSH-CAM band edges of the host in our DFT code (4 atoms): 4 s on 16 vCPUs (AMD EPYC).", "DD-RSH-CAM relaxation of the host's own cell in our DFT code (4 atoms): 11 s on 8 vCPUs (AMD EPYC).", "DD-RSH-CAM band edges of the host in our DFT code (4 atoms): 12 s on 8 vCPUs (Intel Xeon).", "HSE06 single point of a reference in our DFT code, 2 runs (1 to 2 atoms): 12 to 16 s each on 8 vCPUs (AMD EPYC).", "r²SCAN single point, with a search for lower states, in our DFT code, 4 runs (48 atoms): 25 to 83 s each on 8 vCPUs (AMD EPYC, Intel Xeon).", "r²SCAN single point of a reference in our DFT code, 2 runs (1 to 2 atoms): 4 s each on 8 vCPUs (AMD EPYC)."]}